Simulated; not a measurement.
{"material": "Cu₁₀Sn₃ with Au on 2 of 20 Cu sites and Sb on 1 of 6 Sn sites", "family": "alloyed compounds of solder joints and wire bonds", "design": {"compound": "Cu10Sn3", "pad_additive": "Au", "pad_percent": 10, "solder_additive": "Sb", "solder_percent": 10}, "formula": "Cu18Au2Sn5Sb", "started_from": "a measured structure of the plain compound (Brandon et al., Acta Crystallographica B 31, 774, 1975; Crystallography Open Database 2106488)", "space_group_of_that_start": "P6_3", "method": "r²SCAN, at 0 K, with the cell and atoms relaxed and without spin–orbit coupling", "check_against_measurements": {"summary": "For plain compounds the change of volume passed its check against diffraction, where differences between two missed by 1.6 percentage points (root mean square, 106 crystals), or 2.1 for those of Fe and Co (19). So did an additive's effect on it in alloys without Fe or Co, missing by 0.8 in 10 series. The heat was compared with calorimetry on 52 crystals, and on 11 additions, whose effects it missed by 3.7 kJ for each mole of atoms, against a bar of 2.5, and the energy above rivals is unchecked.", "properties": {"change of volume": {"bar": "missed, with an error in an additive's effect of 1.01 percentage points in alloys with Fe or Co, the only ones that missed, against a bar of 1 and 1.7 for predicting no change", "least_change_taken_as_resolved": "2.2 percentage points"}, "heat of reaction": {"bar": "missed, with an error in a change of 11 kJ for each mole of atoms, against a bar of 8 and 27 for predicting no change", "least_change_taken_as_resolved": "11.1 kJ/mol of atoms"}}}, "warnings": "The compound is in the lowest of the ordered structures that were tried, which isn't always the one that is known, and it may form only when hot or under pressure. Most measured compounds of Cu, Ni, Fe and Co give out more heat than is calculated, so a positive heat needn't mean that one doesn't form. The rivals are the elements and a list of binary compounds, calculated in the same way, with no solid solutions or ternary compounds. Phonons aren't tested.", "volume_change_on_forming_from_the_solid_elements_percent": -8.51, "heat_of_formation_kJ_per_mole_of_atoms": 1.04, "energy_above_its_rivals_kJ_per_mole_of_atoms": 5.24, "rivals_lowest_mixture_by_shares_of_the_atoms": {"Cu": 0.654, "Sb": 0.038, "AuSn2": 0.231, "CuSn": 0.077}, "largest_move_of_an_atom_on_relaxing_angstrom": 0.23, "largest_strain_of_the_cells_shape_percent": 0.1, "passes_the_test_of_stability": true, "test_of_stability": "On relaxing, no atom moves by over 0.6 Å and the cell's shape strains by at most 12%. The crystal also lies at most 5 kJ for each mole of atoms above its rivals, or, if the compound without additives already lies above its own rivals, at most 5 kJ more than that.", "volume_cubic_angstrom_per_atom": 14.443, "density_g_per_cm3": 9.963, "structure_before_relaxing": {"cell_angstrom": [[7.4067, 0.0, 0.0], [-3.7033, 6.4144, 0.0], [0.0, 0.0, 7.9462]], "symbols": ["Au", "Au", "Cu", "Cu", "Cu", "Cu", "Cu", "Cu", "Cu", "Cu", "Cu", "Cu", "Cu", "Cu", "Cu", "Cu", "Cu", "Cu", "Cu", "Cu", "Sb", "Sn", "Sn", "Sn", "Sn", "Sn"], "fractional_positions": [[0.0, 0.0, 0.0], [0.0, 0.0, 0.5], [0.33333, 0.66667, 0.0677], [0.66667, 0.33333, 0.5677], [0.33333, 0.66667, 0.404], [0.66667, 0.33333, 0.904], [0.33333, 0.66667, 0.7327], [0.66667, 0.33333, 0.2327], [0.0179, 0.3528, 0.5622], [0.6651, 0.0179, 0.0622], [0.6472, 0.6651, 0.5622], [0.9821, 0.6472, 0.0622], [0.3349, 0.9821, 0.5622], [0.3528, 0.3349, 0.0622], [0.035, 0.3574, 0.8946], [0.6776, 0.035, 0.3946], [0.6426, 0.6776, 0.8946], [0.965, 0.6426, 0.3946], [0.3224, 0.965, 0.8946], [0.3574, 0.3224, 0.3946], [0.02, 0.32, 0.2277], [0.7, 0.02, 0.7277], [0.68, 0.7, 0.2277], [0.98, 0.68, 0.7277], [0.3, 0.98, 0.2277], [0.32, 0.3, 0.7277]]}, "structure_after_relaxing": {"cell_angstrom": [[7.3923, -0.0045, -0.0004], [-3.7001, 6.4075, 0.0005], [-0.0005, 0.0003, 7.9307]], "symbols": ["Au", "Au", "Cu", "Cu", "Cu", "Cu", "Cu", "Cu", "Cu", "Cu", "Cu", "Cu", "Cu", "Cu", "Cu", "Cu", "Cu", "Cu", "Cu", "Cu", "Sb", "Sn", "Sn", "Sn", "Sn", "Sn"], "fractional_positions": [[-0.0006, -0.00167, -0.02957], [-0.00061, -0.00159, 0.4927], [0.33489, 0.66882, 0.05586], [0.66697, 0.33215, 0.55898], [0.33476, 0.66877, 0.40674], [0.66707, 0.33213, 0.90382], [0.33458, 0.66683, 0.73132], [0.66474, 0.33383, 0.23143], [0.02971, 0.36688, 0.56833], [0.66405, 0.02915, 0.06807], [0.63329, 0.66059, 0.5674], [0.96934, 0.63613, 0.0677], [0.33773, 0.97104, 0.56767], [0.36605, 0.33428, 0.06708], [0.02987, 0.36682, 0.89443], [0.66404, 0.0291, 0.3948], [0.63337, 0.66053, 0.89521], [0.96928, 0.63628, 0.39509], [0.33777, 0.9711, 0.89495], [0.36596, 0.33423, 0.39556], [0.02338, 0.33268, 0.23138], [0.69737, 0.02217, 0.73143], [0.67321, 0.69826, 0.23134], [0.97752, 0.67176, 0.73139], [0.30056, 0.97717, 0.23133], [0.32569, 0.30255, 0.73135]]}, "additives_sites": "One ordered arrangement, the lowest that the learned potential PET-MAD found on relaxing candidates. It also gave the starting volume.", "run_times": ["search of arrangements with the learned potential PET-MAD (26 atoms): 58 s on 16 vCPUs (AMD EPYC).", "r²SCAN relaxation of the cell (26 atoms): 1,084 s on 16 vCPUs (Intel Xeon).", "r²SCAN relaxation of the cell (26 atoms): 423 s on 60 vCPUs (AMD EPYC).", "r²SCAN bands in the DFT code (26 atoms): 172 s on 60 vCPUs (AMD EPYC)."]}